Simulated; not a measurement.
{"material": "amorphous Ga₁O₁.₂₉N₀.₁₄ on GaAs", "family": "amorphous insulators on silicon, germanium and other cubic channels", "design": {"channel": "GaAs", "host": "Ga", "guest": null, "share": 0.2, "nitrogen": 0.1}, "what": "one periodic stack of amorphous Ga₁O₁.₂₉N₀.₁₄ and GaAs(001), with two interfaces", "formula": "Ga113As40N11O93", "method": "A stack is periodic, with two abrupt interfaces on GaAs(001), and has no native oxide, interlayer, hydrogen or fixed charge. Both of the channel's faces end in Ga. The insulator has just enough extra anions to take the electrons of the faces' cut bonds. The insulator was melted and quenched between the faces by the learned potential PET-MAD, with every mass set to 25 u, under restraints that keep the channel whole, its back bonds free of anions, the anions apart and the film unpolarised. Then r²SCAN relaxed it for up to about eight steps at one k-point, with the channel's inner planes held, and lined up the two sides by the potentials at their atoms. The insulator's edges are medians over 6 cells of the glass alone, which PET-MAD quenched and r²SCAN relaxed. They are from PBE0 with 1/ε∞ of exact exchange, in one snapshot of PET-MAD's zero-point and 300 K vibrations. The channel's edges are HSE06's at r²SCAN's lattice, with the valence edge raised as spin–orbit coupling raises r²SCAN's. The code is our DFT code, but for the channel's lattice and spin–orbit shift and the glass's ε∞, which are VASP's.", "check_against_measurements": {"summary": "This method failed its check, against internal photoemission from one group on 12 channels and photoemission from seven groups on silicon. Between channels, a change in the insulator's conduction edge over the channel's valence edge was 0.68 eV off (root mean square), where 0.5 was allowed and predicting no change gives 0.70. A change of insulator was 0.69 eV off for electrons, against 0.64, and 0.87 for holes, against 0.92. Without silica, both were about twice as far off as predicting no change. Against internal photoemission, the conduction edges of insulators other than silica lay 0.5 eV too low on silicon, on average, and 0.5 eV too high on germanium. Barriers for holes were 0.7 eV too high on average, and Al₂O₃'s and HfO₂'s on silicon 0.9 to 2.3 eV too high. Nine of the alloy channels weren't compared, SiGe among them. The channel's gap, which the barrier for electrons subtracts, is unchecked, as are the density, the permittivity and the bonds.", "properties": {}}, "caveats": ["The potential feels no long-range field, and it sets where the ions near the interface end up, and so the interface's dipole. Melting eight pairs again in r²SCAN moved their mean barriers by up to 0.7 eV, and the standard errors leave that out.", "A stack has a gap if r²SCAN gives it over 0.3 eV at its one k-point. The others are averaged in, and the mean is unsound if they are the majority.", "By our own rule, a cell is partly crystallised if its cations' strongest Bragg peak is over half a perfect crystal's. Glassy ones have 0.15 to 0.4 of it, and some lie between.", "The hybrid's gaps of these glasses can miss those of real films by about 2 eV either way. Silica's is 9.9 eV against a measured 8.9 (Afanas'ev and Stesmans, 2000)."], "this_stack": {"electron_barrier_ev": -0.542, "hole_barrier_ev": 3.604, "r2scan_gap_at_one_k_point_ev": 0.605}, "mean_of_all_stacks": {"electron_barrier_ev": -0.287, "hole_barrier_ev": 3.343, "percent_with_a_gap": 100.0}, "partly_crystallised": false, "strongest_bragg_peak_of_the_cations": 0.202, "mean_atom_of_the_channel_faces": {"bonds_to_insulator_anions": 2.25, "bonds_to_insulator_cations": 0.188, "bonds_along_the_face": 0.0, "share_with_under_four_bonds": 0.062}, "largest_force_left_ev_angstrom": 0.112, "quench_ps": 14.7, "structure_from_learned_potential": {"lattice_angstrom": [[11.336, 0.0, 0.0], [0.0, 11.336, 0.0], [0.0, 0.0, 33.241]], "sites_fractional": [["Ga", 0.0346, 0.0419, 0.4275], ["Ga", 0.2318, 0.2662, 0.4439], ["Ga", 0.0128, 0.5221, 0.4122], ["Ga", 0.24, 0.7362, 0.4296], ["Ga", 0.5029, 0.0272, 0.4242], ["Ga", 0.7255, 0.231, 0.4232], ["Ga", 0.5006, 0.5058, 0.436], ["Ga", 0.7383, 0.709, 0.4289], ["As", 0.1346, 0.3705, 0.3846], ["As", 0.3732, 0.1494, 0.3839], ["As", 0.13, 0.8812, 0.3877], ["As", 0.3847, 0.6304, 0.3881], ["As", 0.6154, 0.3764, 0.3838], ["As", 0.8782, 0.1263, 0.3843], ["As", 0.6283, 0.8734, 0.3898], ["As", 0.8682, 0.6331, 0.3761], ["Ga", 0.0027, 0.2527, 0.3409], ["Ga", 0.26, 0.0087, 0.3441], ["Ga", 0.0069, 0.7611, 0.3408], ["Ga", 0.2578, 0.5027, 0.3431], ["Ga", 0.5007, 0.2507, 0.3399], ["Ga", 0.7517, 0.9941, 0.343], ["Ga", 0.5037, 0.7567, 0.3431], ["Ga", 0.7435, 0.4936, 0.3402], ["As", 0.125, 0.125, 0.2984], ["As", 0.375, 0.375, 0.2984], ["As", 0.125, 0.625, 0.2984], ["As", 0.375, 0.875, 0.2984], ["As", 0.625, 0.125, 0.2984], ["As", 0.875, 0.375, 0.2984], ["As", 0.625, 0.625, 0.2984], ["As", 0.875, 0.875, 0.2984], ["Ga", 0.0, 0.0, 0.2558], ["Ga", 0.25, 0.25, 0.2558], ["Ga", 0.0, 0.5, 0.2558], ["Ga", 0.25, 0.75, 0.2558], ["Ga", 0.5, 0.0, 0.2558], ["Ga", 0.75, 0.25, 0.2558], ["Ga", 0.5, 0.5, 0.2558], ["Ga", 0.75, 0.75, 0.2558], ["As", 0.125, 0.375, 0.2131], ["As", 0.375, 0.125, 0.2131], ["As", 0.125, 0.875, 0.2131], ["As", 0.375, 0.625, 0.2131], ["As", 0.625, 0.375, 0.2131], ["As", 0.875, 0.125, 0.2131], ["As", 0.625, 0.875, 0.2131], ["As", 0.875, 0.625, 0.2131], ["Ga", 0.0, 0.25, 0.1705], ["Ga", 0.25, 0.0, 0.1705], ["Ga", 0.0, 0.75, 0.1705], ["Ga", 0.25, 0.5, 0.1705], ["Ga", 0.5, 0.25, 0.1705], ["Ga", 0.75, 0.0, 0.1705], ["Ga", 0.5, 0.75, 0.1705], ["Ga", 0.75, 0.5, 0.1705], ["As", 0.125, 0.125, 0.1279], ["As", 0.375, 0.375, 0.1279], ["As", 0.125, 0.625, 0.1279], ["As", 0.375, 0.875, 0.1279], ["As", 0.625, 0.125, 0.1279], ["As", 0.875, 0.375, 0.1279], ["As", 0.625, 0.625, 0.1279], ["As", 0.875, 0.875, 0.1279], ["Ga", 0.9995, 0.9949, 0.0832], ["Ga", 0.2435, 0.2544, 0.0851], ["Ga", 0.0028, 0.4941, 0.0836], ["Ga", 0.2521, 0.7507, 0.0842], ["Ga", 0.4992, 0.0001, 0.0834], ["Ga", 0.7524, 0.2505, 0.0851], ["Ga", 0.4989, 0.5024, 0.0832], ["Ga", 0.7493, 0.7536, 0.086], ["As", 0.1346, 0.3859, 0.0373], ["As", 0.3659, 0.1318, 0.0422], ["As", 0.1313, 0.8712, 0.0382], ["As", 0.3778, 0.635, 0.04], ["As", 0.6269, 0.3732, 0.0409], ["As", 0.8783, 0.1281, 0.0422], ["As", 0.6365, 0.8805, 0.0429], ["As", 0.8734, 0.6272, 0.0417], ["Ga", 0.0399, 0.2175, 0.0015], ["Ga", 0.2418, 0.0158, 0.9946], ["Ga", 0.0227, 0.7234, 0.9982], ["Ga", 0.2808, 0.5354, 0.9819], ["Ga", 0.4546, 0.2932, 0.0039], ["Ga", 0.7177, 0.0538, 0.0002], ["Ga", 0.5348, 0.7377, 0.9997], ["Ga", 0.7327, 0.5182, 0.9991], ["O", 0.9813, 0.5895, 0.8849], ["O", 0.0795, 0.5934, 0.6906], ["O", 0.7873, 0.7294, 0.8073], ["Ga", 0.647, 0.6329, 0.5073], ["Ga", 0.7328, 0.7078, 0.7533], ["O", 0.0418, 0.5636, 0.5314], ["O", 0.6731, 0.1599, 0.7459], ["Ga", 0.0653, 0.9826, 0.8243], ["O", 0.2635, 0.0233, 0.6552], ["O", 0.0282, 0.1156, 0.8476], ["Ga", 0.1708, 0.8992, 0.6655], ["Ga", 0.1749, 0.5959, 0.7915], ["Ga", 0.8237, 0.5779, 0.907], ["O", 0.6694, 0.5637, 0.7513], ["Ga", 0.4266, 0.3642, 0.679], ["Ga", 0.3432, 0.6068, 0.5148], ["O", 0.7478, 0.1867, 0.9601], ["O", 0.6118, 0.7047, 0.6287], ["Ga", 0.9093, 0.2195, 0.8462], ["O", 0.8176, 0.3049, 0.4647], ["O", 0.9512, 0.3247, 0.5381], ["Ga", 0.5748, 0.0001, 0.6228], ["O", 0.5576, 0.0855, 0.9893], ["O", 0.7989, 0.8327, 0.6641], ["Ga", 0.9541, 0.2376, 0.4915], ["O", 0.8036, 0.2292, 0.8884], ["N", 0.3927, 0.4092, 0.9711], ["O", 0.4553, 0.7852, 0.7868], ["O", 0.4139, 0.5014, 0.7856], ["O", 0.2071, 0.7798, 0.9036], ["O", 0.0993, 0.3185, 0.4786], ["O", 0.9175, 0.9313, 0.7978], ["N", 0.5377, 0.2955, 0.5331], ["O", 0.3053, 0.4592, 0.7019], ["Ga", 0.9871, 0.3009, 0.5967], ["Ga", 0.9767, 0.5913, 0.7343], ["Ga", 0.6955, 0.9334, 0.6917], ["Ga", 0.8319, 0.1081, 0.7552], ["Ga", 0.6262, 0.4595, 0.8536], ["N", 0.4835, 0.0925, 0.8154], ["O", 0.1235, 0.1059, 0.9766], ["Ga", 0.5086, 0.9746, 0.8542], ["Ga", 0.3216, 0.3756, 0.7562], ["N", 0.2608, 0.9847, 0.5333], ["Ga", 0.9369, 0.8661, 0.6977], ["O", 0.1097, 0.6349, 0.4368], ["O", 0.6142, 0.3565, 0.8094], ["O", 0.7819, 0.5159, 0.8568], ["Ga", 0.9181, 0.9374, 0.5082], ["Ga", 0.7316, 0.0858, 0.9149], ["O", 0.7496, 0.3125, 0.6848], ["O", 0.3938, 0.9523, 0.4545], ["O", 0.3715, 0.6285, 0.94], ["O", 0.4649, 0.8944, 0.5966], ["Ga", 0.9858, 0.8371, 0.5939], ["Ga", 0.6056, 0.1905, 0.7975], ["Ga", 0.2693, 0.4208, 0.5911], ["N", 0.2249, 0.9544, 0.8049], ["O", 0.4068, 0.6238, 0.6167], ["O", 0.5531, 0.471, 0.6701], ["O", 0.0978, 0.8964, 0.7179], ["O", 0.9333, 0.5337, 0.4619], ["Ga", 0.3622, 0.7939, 0.9259], ["Ga", 0.4022, 0.0041, 0.5606], ["O", 0.6468, 0.8901, 0.8391], ["O", 0.1734, 0.4387, 0.7732], ["O", 0.1335, 0.7812, 0.5791], ["O", 0.7465, 0.1893, 0.5405], ["O", 0.4756, 0.1153, 0.5979], ["O", 0.3601, 0.9453, 0.7325], ["O", 0.9419, 0.4658, 0.6031], ["O", 0.7013, 0.969, 0.5876], ["Ga", 0.8978, 0.5592, 0.5606], ["Ga", 0.5002, 0.9869, 0.9516], ["O", 0.185, 0.5379, 0.6181], ["O", 0.6696, 0.5456, 0.4483], ["Ga", 0.2432, 0.8221, 0.8482], ["O", 0.5623, 0.6156, 0.842], ["O", 0.6874, 0.0748, 0.6598], ["O", 0.2398, 0.7505, 0.6593], ["O", 0.4724, 0.1936, 0.6791], ["Ga", 0.5055, 0.6241, 0.6612], ["O", 0.0645, 0.8226, 0.8433], ["N", 0.1131, 0.5923, 0.9658], ["Ga", 0.676, 0.7307, 0.8485], ["O", 0.5135, 0.8205, 0.9509], ["O", 0.6035, 0.7502, 0.545], ["Ga", 0.2566, 0.6265, 0.699], ["Ga", 0.8297, 0.3082, 0.9377], ["O", 0.8768, 0.7083, 0.5893], ["Ga", 0.6096, 0.1496, 0.5092], ["O", 0.9897, 0.3076, 0.9553], ["Ga", 0.4931, 0.7374, 0.5866], ["O", 0.3968, 0.8617, 0.872], ["Ga", 0.6339, 0.1941, 0.693], ["N", 0.2886, 0.455, 0.5337], ["O", 0.8951, 0.1812, 0.6128], ["Ga", 0.6557, 0.9035, 0.5368], ["Ga", 0.9511, 0.7662, 0.8057], ["O", 0.177, 0.1038, 0.4429], ["O", 0.9362, 0.9655, 0.5636], ["O", 0.2218, 0.7007, 0.7495], ["O", 0.5718, 0.0409, 0.9029], ["Ga", 0.699, 0.3514, 0.5498], ["N", 0.833, 0.4766, 0.9523], ["O", 0.2493, 0.7215, 0.4872], ["O", 0.8332, 0.9762, 0.885], ["Ga", 0.8201, 0.0826, 0.5798], ["Ga", 0.2111, 0.8294, 0.5309], ["O", 0.0284, 0.8166, 0.5007], ["O", 0.7567, 0.7269, 0.8986], ["O", 0.3387, 0.7215, 0.5564], ["O", 0.2716, 0.6621, 0.8308], ["Ga", 0.7901, 0.9679, 0.8317], ["N", 0.9656, 0.3545, 0.8233], ["O", 0.9629, 0.7724, 0.9451], ["O", 0.9503, 0.2139, 0.7415], ["O", 0.0175, 0.8814, 0.6466], ["Ga", 0.9374, 0.5094, 0.8342], ["Ga", 0.2208, 0.8704, 0.7541], ["Ga", 0.4266, 0.6469, 0.8099], ["O", 0.3265, 0.2082, 0.4876], ["Ga", 0.2493, 0.6876, 0.6071], ["N", 0.7544, 0.5038, 0.5312], ["Ga", 0.0275, 0.3465, 0.7727], ["O", 0.889, 0.7312, 0.7322], ["O", 0.7625, 0.9613, 0.5024], ["O", 0.9368, 0.4354, 0.7348], ["O", 0.3358, 0.9537, 0.9533], ["O", 0.6417, 0.8282, 0.7325], ["O", 0.8367, 0.9839, 0.7202], ["O", 0.5915, 0.4436, 0.9057], ["O", 0.3855, 0.402, 0.4533], ["Ga", 0.3947, 0.04, 0.6844], ["Ga", 0.7022, 0.4339, 0.6502], ["Ga", 0.1131, 0.4034, 0.5273], ["O", 0.6078, 0.6026, 0.9759], ["Ga", 0.2902, 0.046, 0.4818], ["O", 0.2776, 0.2186, 0.7664], ["Ga", 0.773, 0.6991, 0.6344], ["O", 0.4278, 0.6828, 0.7047], ["Ga", 0.335, 0.0885, 0.7909], ["Ga", 0.835, 0.8545, 0.9241], ["O", 0.7542, 0.9569, 0.9555], ["Ga", 0.5623, 0.4554, 0.764], ["Ga", 0.5033, 0.2736, 0.5905], ["O", 0.1427, 0.323, 0.5783], ["Ga", 0.9107, 0.314, 0.6971], ["O", 0.4915, 0.5891, 0.4916], ["Ga", 0.3984, 0.3472, 0.5055], ["Ga", 0.0833, 0.6838, 0.9158], ["O", 0.6151, 0.1388, 0.4529], ["O", 0.9678, 0.0754, 0.48], ["O", 0.0227, 0.3397, 0.6588], ["O", 0.7987, 0.5577, 0.6591], ["Ga", 0.0035, 0.466, 0.9688], ["N", 0.0079, 0.6132, 0.7933], ["O", 0.7777, 0.1242, 0.8115], ["O", 0.7616, 0.7262, 0.4824], ["O", 0.6518, 0.3495, 0.6045], ["Ga", 0.7953, 0.4655, 0.4755], ["Ga", 0.03, 0.6584, 0.4853], ["O", 0.5236, 0.9365, 0.6758], ["Ga", 0.4949, 0.5118, 0.9426], ["O", 0.4836, 0.3412, 0.7356], ["Ga", 0.4758, 0.8171, 0.7334], ["Ga", 0.0464, 0.498, 0.6464], ["O", 0.5346, 0.0123, 0.5249], ["O", 0.3892, 0.3523, 0.6206]]}, "structure_after_r2scan": {"lattice_angstrom": [[11.336, 0.0, 0.0], [0.0, 11.336, 0.0], [0.0, 0.0, 33.241]], "sites_fractional": [["Ga", 0.0348, 0.0367, 0.4269], ["Ga", 0.238, 0.2624, 0.4426], ["Ga", 0.0088, 0.5194, 0.412], ["Ga", 0.2395, 0.7314, 0.4294], ["Ga", 0.5013, 0.0193, 0.4243], ["Ga", 0.7263, 0.2237, 0.4238], ["Ga", 0.4975, 0.4962, 0.4357], ["Ga", 0.7343, 0.7062, 0.43], ["As", 0.1318, 0.3683, 0.3852], ["As", 0.3737, 0.1454, 0.3844], ["As", 0.1302, 0.8776, 0.3877], ["As", 0.3845, 0.6258, 0.3885], ["As", 0.6159, 0.3704, 0.385], ["As", 0.8781, 0.1221, 0.3843], ["As", 0.6271, 0.8693, 0.3902], ["As", 0.8644, 0.6317, 0.3769], ["Ga", 0.001, 0.2515, 0.341], ["Ga", 0.2583, 0.0073, 0.3438], ["Ga", 0.0047, 0.7589, 0.3412], ["Ga", 0.2552, 0.5005, 0.3432], ["Ga", 0.4991, 0.249, 0.3398], ["Ga", 0.749, 0.9918, 0.3429], ["Ga", 0.5023, 0.7542, 0.343], ["Ga", 0.7415, 0.4917, 0.3405], ["As", 0.125, 0.125, 0.2984], ["As", 0.375, 0.375, 0.2984], ["As", 0.125, 0.625, 0.2984], ["As", 0.375, 0.875, 0.2984], ["As", 0.625, 0.125, 0.2984], ["As", 0.875, 0.375, 0.2984], ["As", 0.625, 0.625, 0.2984], ["As", 0.875, 0.875, 0.2984], ["Ga", 0.0, 0.0, 0.2558], ["Ga", 0.25, 0.25, 0.2558], ["Ga", 0.0, 0.5, 0.2558], ["Ga", 0.25, 0.75, 0.2558], ["Ga", 0.5, 0.0, 0.2558], ["Ga", 0.75, 0.25, 0.2558], ["Ga", 0.5, 0.5, 0.2558], ["Ga", 0.75, 0.75, 0.2558], ["As", 0.125, 0.375, 0.2131], ["As", 0.375, 0.125, 0.2131], ["As", 0.125, 0.875, 0.2131], ["As", 0.375, 0.625, 0.2131], ["As", 0.625, 0.375, 0.2131], ["As", 0.875, 0.125, 0.2131], ["As", 0.625, 0.875, 0.2131], ["As", 0.875, 0.625, 0.2131], ["Ga", 0.0, 0.25, 0.1705], ["Ga", 0.25, 0.0, 0.1705], ["Ga", 0.0, 0.75, 0.1705], ["Ga", 0.25, 0.5, 0.1705], ["Ga", 0.5, 0.25, 0.1705], ["Ga", 0.75, 0.0, 0.1705], ["Ga", 0.5, 0.75, 0.1705], ["Ga", 0.75, 0.5, 0.1705], ["As", 0.125, 0.125, 0.1279], ["As", 0.375, 0.375, 0.1279], ["As", 0.125, 0.625, 0.1279], ["As", 0.375, 0.875, 0.1279], ["As", 0.625, 0.125, 0.1279], ["As", 0.875, 0.375, 0.1279], ["As", 0.625, 0.625, 0.1279], ["As", 0.875, 0.875, 0.1279], ["Ga", 0.0, 0.9944, 0.0836], ["Ga", 0.2452, 0.2523, 0.0851], ["Ga", 0.0013, 0.4951, 0.084], ["Ga", 0.2522, 0.7496, 0.0845], ["Ga", 0.4979, 1.0, 0.0841], ["Ga", 0.7535, 0.2497, 0.0853], ["Ga", 0.4997, 0.5006, 0.0833], ["Ga", 0.7488, 0.7544, 0.0862], ["As", 0.1318, 0.3844, 0.0376], ["As", 0.365, 0.1271, 0.0425], ["As", 0.1291, 0.8677, 0.0384], ["As", 0.3784, 0.6332, 0.0402], ["As", 0.6252, 0.3684, 0.0407], ["As", 0.8784, 0.126, 0.0422], ["As", 0.6324, 0.8798, 0.0428], ["As", 0.8703, 0.6259, 0.0422], ["Ga", 0.0393, 0.2127, 0.0017], ["Ga", 0.2397, 0.0105, 0.9955], ["Ga", 0.0212, 0.718, 0.9993], ["Ga", 0.2789, 0.5271, 0.9845], ["Ga", 0.4569, 0.2826, 0.0029], ["Ga", 0.7144, 0.0507, 0.0014], ["Ga", 0.5337, 0.7344, 0.9994], ["Ga", 0.731, 0.5142, 0.9999], ["O", 0.9807, 0.5846, 0.8857], ["O", 0.0747, 0.5811, 0.6917], ["O", 0.784, 0.7225, 0.8082], ["Ga", 0.6424, 0.6223, 0.5074], ["Ga", 0.7279, 0.6995, 0.7549], ["O", 0.0429, 0.5537, 0.5324], ["O", 0.6706, 0.1476, 0.7468], ["Ga", 0.0618, 0.9766, 0.8232], ["O", 0.2584, 0.0115, 0.6566], ["O", 0.0251, 0.1128, 0.844], ["Ga", 0.1662, 0.8877, 0.6672], ["Ga", 0.1709, 0.588, 0.7926], ["Ga", 0.8241, 0.5736, 0.909], ["O", 0.6637, 0.5561, 0.752], ["Ga", 0.4235, 0.3526, 0.6801], ["Ga", 0.3395, 0.5956, 0.5159], ["O", 0.7461, 0.1838, 0.9612], ["O", 0.6089, 0.6926, 0.6293], ["Ga", 0.905, 0.2148, 0.8473], ["O", 0.8201, 0.2991, 0.4648], ["O", 0.953, 0.3135, 0.5383], ["Ga", 0.5727, 0.9894, 0.6219], ["O", 0.5549, 0.0879, 0.988], ["O", 0.7945, 0.8187, 0.6656], ["Ga", 0.9581, 0.2314, 0.4905], ["O", 0.8022, 0.2239, 0.8896], ["N", 0.3921, 0.404, 0.9721], ["O", 0.4499, 0.7742, 0.7873], ["O", 0.4102, 0.4922, 0.7871], ["O", 0.2039, 0.7751, 0.9036], ["O", 0.1023, 0.3126, 0.4788], ["O", 0.9101, 0.928, 0.7974], ["N", 0.536, 0.2867, 0.5335], ["O", 0.3012, 0.4479, 0.7029], ["Ga", 0.9846, 0.2888, 0.5965], ["Ga", 0.9726, 0.5806, 0.7354], ["Ga", 0.6911, 0.9221, 0.6917], ["Ga", 0.8298, 0.0943, 0.7572], ["Ga", 0.626, 0.452, 0.8553], ["N", 0.4816, 0.0838, 0.8158], ["O", 0.1268, 0.1052, 0.9765], ["Ga", 0.5067, 0.9676, 0.8554], ["Ga", 0.3178, 0.3685, 0.7577], ["N", 0.2603, 0.9736, 0.5323], ["Ga", 0.9322, 0.8562, 0.6987], ["O", 0.1076, 0.6323, 0.4354], ["O", 0.6132, 0.3487, 0.8106], ["O", 0.7798, 0.5126, 0.8584], ["Ga", 0.9235, 0.9317, 0.5091], ["Ga", 0.7296, 0.0819, 0.9165], ["O", 0.7459, 0.3001, 0.6855], ["O", 0.3903, 0.9443, 0.4542], ["O", 0.3697, 0.6253, 0.9408], ["O", 0.4609, 0.8844, 0.5967], ["Ga", 0.9831, 0.8266, 0.5951], ["Ga", 0.6043, 0.1822, 0.7984], ["Ga", 0.267, 0.41, 0.5926], ["N", 0.2226, 0.9483, 0.8051], ["O", 0.4034, 0.6137, 0.618], ["O", 0.5503, 0.4585, 0.6708], ["O", 0.0936, 0.8858, 0.7196], ["O", 0.9323, 0.5329, 0.4627], ["Ga", 0.3601, 0.7893, 0.9268], ["Ga", 0.4018, 0.9928, 0.5594], ["O", 0.6439, 0.882, 0.8399], ["O", 0.1691, 0.4305, 0.7745], ["O", 0.1314, 0.7727, 0.5808], ["O", 0.7428, 0.181, 0.5414], ["O", 0.474, 0.1053, 0.5977], ["O", 0.3581, 0.9298, 0.7316], ["O", 0.9398, 0.4546, 0.6033], ["O", 0.6995, 0.9565, 0.5875], ["Ga", 0.8974, 0.5484, 0.5605], ["Ga", 0.4964, 0.984, 0.9521], ["O", 0.1824, 0.5267, 0.6201], ["O", 0.6691, 0.5405, 0.45], ["Ga", 0.2402, 0.8158, 0.849], ["O", 0.5608, 0.6081, 0.8427], ["O", 0.6836, 0.0636, 0.66], ["O", 0.2352, 0.7391, 0.6605], ["O", 0.4686, 0.1805, 0.6814], ["Ga", 0.5032, 0.6117, 0.6618], ["O", 0.0606, 0.8172, 0.8409], ["N", 0.1115, 0.5891, 0.9672], ["Ga", 0.6747, 0.7227, 0.8502], ["O", 0.5134, 0.8184, 0.9507], ["O", 0.5991, 0.7385, 0.546], ["Ga", 0.2523, 0.6153, 0.6998], ["Ga", 0.8294, 0.3042, 0.9392], ["O", 0.8758, 0.6967, 0.5905], ["Ga", 0.6085, 0.1396, 0.5094], ["O", 0.9898, 0.3023, 0.9553], ["Ga", 0.4888, 0.7276, 0.5872], ["O", 0.3938, 0.856, 0.8721], ["Ga", 0.6313, 0.1812, 0.6939], ["N", 0.2876, 0.4442, 0.5356], ["O", 0.8917, 0.1698, 0.6121], ["Ga", 0.657, 0.8892, 0.5356], ["Ga", 0.9464, 0.76, 0.804], ["O", 0.1761, 0.1008, 0.4426], ["O", 0.9377, 0.9558, 0.5651], ["O", 0.2176, 0.6908, 0.7501], ["O", 0.5702, 0.0365, 0.9031], ["Ga", 0.6969, 0.3433, 0.55], ["N", 0.8346, 0.4725, 0.9538], ["O", 0.2426, 0.7077, 0.4883], ["O", 0.8331, 0.9716, 0.8858], ["Ga", 0.8171, 0.0712, 0.5787], ["Ga", 0.2059, 0.8197, 0.5314], ["O", 0.0309, 0.8078, 0.5025], ["O", 0.7567, 0.7223, 0.8995], ["O", 0.3344, 0.7105, 0.5575], ["O", 0.2678, 0.6557, 0.8313], ["Ga", 0.7861, 0.9615, 0.8334], ["N", 0.9587, 0.3503, 0.8242], ["O", 0.961, 0.7676, 0.9457], ["O", 0.9464, 0.2029, 0.7434], ["O", 0.0134, 0.869, 0.6482], ["Ga", 0.9352, 0.5057, 0.8359], ["Ga", 0.2199, 0.8609, 0.7551], ["Ga", 0.4234, 0.6375, 0.8119], ["O", 0.327, 0.1992, 0.488], ["Ga", 0.2458, 0.6767, 0.6081], ["N", 0.7537, 0.4954, 0.5314], ["Ga", 0.0226, 0.3378, 0.7741], ["O", 0.886, 0.7227, 0.7344], ["O", 0.7675, 0.9588, 0.5054], ["O", 0.9325, 0.4246, 0.7358], ["O", 0.333, 0.9483, 0.9536], ["O", 0.637, 0.8187, 0.7332], ["O", 0.8323, 0.9748, 0.7201], ["O", 0.5877, 0.4371, 0.9068], ["O", 0.3773, 0.3959, 0.4541], ["Ga", 0.3926, 0.0262, 0.6841], ["Ga", 0.6997, 0.4217, 0.6509], ["Ga", 0.1139, 0.3924, 0.5283], ["O", 0.6077, 0.5996, 0.9759], ["Ga", 0.2868, 0.0395, 0.481], ["O", 0.275, 0.2122, 0.7682], ["Ga", 0.7702, 0.6869, 0.6348], ["O", 0.4244, 0.6696, 0.7052], ["Ga", 0.3316, 0.0828, 0.793], ["Ga", 0.8338, 0.8506, 0.9253], ["O", 0.7536, 0.9545, 0.9562], ["Ga", 0.5588, 0.4464, 0.7657], ["Ga", 0.5014, 0.2638, 0.5907], ["O", 0.1412, 0.3119, 0.58], ["Ga", 0.9068, 0.302, 0.6986], ["O", 0.487, 0.5758, 0.4928], ["Ga", 0.3961, 0.3379, 0.5061], ["Ga", 0.0824, 0.6775, 0.9175], ["O", 0.6141, 0.1325, 0.4533], ["O", 0.9698, 0.0684, 0.4802], ["O", 0.0172, 0.328, 0.66], ["O", 0.7956, 0.5459, 0.6601], ["Ga", 0.0054, 0.4594, 0.9701], ["N", 0.0044, 0.6056, 0.7937], ["O", 0.7717, 0.1175, 0.8129], ["O", 0.7462, 0.73, 0.484], ["O", 0.649, 0.3409, 0.6048], ["Ga", 0.7965, 0.4593, 0.4755], ["Ga", 0.039, 0.6492, 0.4859], ["O", 0.5212, 0.924, 0.6747], ["Ga", 0.4927, 0.5081, 0.9441], ["O", 0.4798, 0.333, 0.7369], ["Ga", 0.472, 0.803, 0.7342], ["Ga", 0.0418, 0.4856, 0.6472], ["O", 0.536, 0.0001, 0.5247], ["O", 0.3868, 0.3396, 0.622]]}, "definitions": "The barrier for holes is the channel's valence edge less the insulator's, and that for electrons is the insulator's conduction edge less the channel's. By our own rule, the glass's valence edge passes over one filled level for every 20 anions, which in oxides usually puts it 0.2 to 0.7 eV under the highest, and with nitrogen can put it further. Its conduction edge passes over up to as many empty levels that are spread over fewer than ten atoms.", "run_times": ["r²SCAN and HSE06 on the channel's crystal in our DFT code (8 atoms): 46 s on 16 vCPUs (Intel Xeon).", "melt, quench and vibrations of the glass with PET-MAD, 6 runs (124 atoms): 2,705 to 3,780 s each on 4 vCPUs (AMD EPYC).", "r²SCAN relaxation of the glass in our DFT code, 6 runs (124 atoms): 162 to 2,187 s each on 16 vCPUs (AMD EPYC, Intel Xeon).", "levels of the glass in our DFT code, once with HSE06 and twice with dielectric-dependent PBE0, 6 runs (124 atoms): 413 to 1,172 s each on 16 vCPUs (AMD EPYC, Intel Xeon).", "melt and quench of the insulator on the channel with PET-MAD, 10 runs (257 atoms): 794 to 1,648 s each on 16 vCPUs (AMD EPYC, Intel Xeon).", "r²SCAN relaxation of the stack in our DFT code, 10 runs (257 atoms): 194 to 905 s each on 16 vCPUs (AMD EPYC, Intel Xeon)."]}